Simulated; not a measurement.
{"formula": "Na2TlMnO4", "space_group": "P2/m", "property": "altermagnetism and spin splitting", "method": {"name": "r²SCAN+U (U = 1.7 eV on Mn)", "program": "dft", "known_error": "Its classing of a given order agreed with a second analysis for all 137 antiferromagnets in our tests, so it is as sure as the calculated order and structure."}, "notes": ["The values leave out spin–orbit coupling.", "The remaining notes are on the crystal's structure and ground state.", "In our tests on oxides, the gap in r²SCAN with a U missed measured ones by 0.5 eV on average, and was about as often too wide as too narrow.", "r²SCAN+U can choose the wrong magnetic order, or give one to a crystal that really has none."], "values": {"is_altermagnet": false, "largest_spin_moment_within_a_sphere_μB": 3.39}, "structure": {"cell": {"a": 5.487, "b": 3.286, "c": 5.639, "beta": 107.3}, "sites": [["Na", "1a", 0, 0, 0], ["Na", "1e", 0.5, 0.5, 0], ["Tl", "1f", 0, 0.5, 0.5], ["Mn", "1g", 0.5, 0, 0.5], ["O", "2m", 0.2822, 0, 0.7114], ["O", "2n", 0.2721, 0.5, 0.2859]], "relaxed_in": "r²SCAN+U (U = 1.7 eV on Mn)", "starting_structure": "a calculated one from the Alexandria database"}, "ground_state": {"method": "r²SCAN+U", "program": "dft", "energy_above_hull_meV_per_atom": 79, "magnetic_order": "antiferromagnetic"}, "notes_on_the_results": {"notes": ["In the calculated order, spins are parallel out to 3.29 Å, and opposed in all of the Mn–Mn pairs at 5.49 Å and in none at 5.64 Å. The real crystal's pattern can be another.", "It isn't an altermagnet, since a translation takes one spin's atoms to the other's, which makes the two spins' bands the same at every k-point. None of the orders that were searched is one."]}}